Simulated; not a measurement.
{"formula": "Sr2Bi2O2Se3", "space_group": "C2/m", "property": "point defect", "of": {"defect": "F on O's site"}, "method": {"name": "HSE06 supercell at one k-point, with the atoms held where r²SCAN left them after a search in PBEsol, and corrected for its size", "program": "VASP 6.6.1, with our DFT code for the band gap and the permittivities, and pydefect 0.10.1 for the correction", "known_error": "Twenty donors' levels were 0.13 eV from measured ones on average, but the eight deeper than 0.1 eV were 0.3 off and the worst 1.2."}, "notes": ["Charges from +1 to −1 were calculated, in a supercell of 54 atoms whose images lie 10.2 Å apart. There, at one mean-value k-point, away from Γ, VASP relaxed twelve defect structures with PBEsol, and then, with r²SCAN, the best at each charge that the defect held. A relaxation stops, often at its first step in the second functional, once it is predicted to gain under 4 meV more in the first or 8 meV in the second, and that gain is counted. One that runs out of steps may have up to 50 meV left. The size correction (after Kumagai and Oba) uses a static permittivity of 12 to 83 by axis.", "Only the nearest neighbours are listed, so longer bonds may be left out.", "The remaining notes are on the crystal's structure and ground state.", "Without spin–orbit coupling, the gap in r²SCAN of a compound of Pb, Bi or Po can be far wider than the real one, as it is in PbTe and Bi₂Te₃.", "With spin–orbit coupling a gap in r²SCAN is usually too narrow, so it needn't be nearer the real one than the gap without."], "values": {"host_band_gap_eV": 1.69, "stable_charges": [1, -1], "transition_levels": [{"charges": "+1/-1", "above_valence_band_eV": 1.43, "below_conduction_band_eV": 0.26}]}, "structure": {"cell": {"a": 13.566, "b": 4.101, "c": 9.581, "beta": 123.17}, "sites": [["Sr", "4i", 0.1069, 0, 0.3977], ["Bi", "4i", 0.3086, 0, 0.8624], ["O", "4i", 0.3126, 0, 0.6479], ["Se", "2a", 0, 0, 0], ["Se", "4i", 0.3714, 0, 0.2858]], "relaxed_in": "r²SCAN", "starting_structure": "a measured one from the Crystallography Open Database"}, "ground_state": {"method": "r²SCAN", "program": "our DFT code", "energy_above_hull_meV_per_atom": 0, "magnetic_order": "none"}, "notes_on_the_results": {"notes": ["VASP then ran HSE06 on three of the defect's structures and on the perfect cell, with the atoms held. Those are the states that were stable in r²SCAN or might become so, and the hybrid hasn't tested any other charge. The valence-band top is the perfect cell's highest level, moved by r²SCAN's step from its k-point to the true top, and the gap of 1.7 eV is HSE06's by our DFT code. These values leave out spin–orbit coupling, which narrows the ground state's gap by 0.45 eV.", "As the Fermi level rises through the gap, the defect's charge goes from +1 to −1. (+1/−1) lies 1.43 eV above the valence-band top and 0.26 eV below the conduction-band bottom. It takes more than one electron at once (negative U), and there the charge 0 lies 0.25 eV higher.", "Counting from the valence-band top, the study from r²SCAN's energies, in the same gap, has (+1/−1) at 1.39 eV.", "At a charge of +1, it has 3 Sr at 2.47 to 2.53 Å and 1 Bi at 2.58 Å, where O had 1 Bi at 2.08 Å and 3 Sr at 2.48 Å. At a charge of −1, it has 3 Sr at 2.38 to 2.42 Å, where O had 1 Bi at 2.08 Å and 3 Sr at 2.48 Å (of which 1 Bi is now 3.29 Å away), and lies 0.3 Å off the site, and one Bi atom has moved 1.0 Å away from the defect's site.", "The remaining notes are on the crystal's structure and ground state.", "The crystal's relaxation began in space group P2_1/c with 18 atoms in the primitive cell, and ended within 0.03 Å of the higher symmetry of space group C2/m."]}, "run_times": {"this_property": ["Our DFT code, r²SCAN single point (9 atoms, 48 k-points): 8 s on 4 vCPUs (AMD EPYC).", "Our DFT code, HSE06 single point with band energies (9 atoms, 81 k-points, bands at 5 k-points): 2.6 min on 16 vCPUs (AMD EPYC).", "Our DFT code, r²SCAN single point with band energies (9 atoms, 108 k-points, bands at 4 k-points): 24 s on 4 vCPUs (AMD EPYC).", "Our DFT code, r²SCAN DFPT Γ-point phonons, permittivity and Born charges with their ground state (9 atoms, 81 k-points, 375-point k-mesh for the density and further k-points of its own for the field's response): 1.9 min on 16 vCPUs (AMD EPYC).", "pydefect, finite-size charge corrections, 14 runs: 2 to 4 s each on 4 vCPUs (AMD EPYC), summing to 37 s.", "Its runs, timed or not, include those on the perfect crystal, and the semilocal search for the defect's structures."]}}